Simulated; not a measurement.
{"formula": "Ca2YBiO6", "space_group": "R-3", "property": "refractive index and optical absorption", "method": {"name": "r²SCAN by independent particles, moved to HSE06's gap, without excitons, local fields, phonons or spin–orbit coupling", "program": "dft", "known_error": "In our tests on 54 crystals with direct gaps over 1.2 eV, it missed the refractive index measured below the gap by 3% on average, while Abbe numbers were about a quarter too high, and absorption near the edge was often only half the measured."}, "notes": ["The onsets share the error of HSE06's gap. In our tests on 150 semiconductors to which it gave 1 to 4 eV, HSE06 missed the measured gap by 0.3 eV on average, and was up to about 1 eV too narrow in ionic ones.", "The remaining notes are on the crystal's structure and ground state.", "The gap in r²SCAN is typically 20 to 30% too narrow, by our tests."], "caution": "The crystal's structure or ground state is in some doubt; see the notes after the results.", "structure": {"cell": {"a": 5.853, "c": 14.456}, "sites": [["Ca", "6c", 0, 0, 0.2774], ["Y", "3a", 0, 0, 0], ["Bi", "3b", 0, 0, 0.5], ["O", "18f", 0.0277, 0.4045, 0.2545]], "relaxed_in": "r²SCAN", "starting_structure": "a calculated one from the Alexandria database"}, "values": {"refractive_index_at_long_wavelengths": 1.97, "electronic_permittivity": 3.86, "refractive_index_at_589_nm": 2.02, "birefringence_at_long_wavelengths": 0.001, "birefringence_at_589_nm": 0.005, "abbe_number": 24, "onset_of_direct_absorption_at_1_per_μm_eV": 4.21, "onset_above_band_gap_eV": 0.25, "onset_of_direct_absorption_at_10_per_μm_eV": 4.37, "direct_absorption_at_589_nm_per_μm": 0, "efficiency_of_an_ideal_solar_cell_0.5_μm_thick_by_direct_absorption_percent": 0.0}, "ground_state": {"method": "r²SCAN", "program": "dft", "energy_above_hull_meV_per_atom": 18, "magnetic_order": "none"}, "notes_on_the_results": {"notes": ["Every transition is moved up by 0.99 eV, which makes the least direct gap 4.20 eV, as in HSE06. The band gap in HSE06 is 3.95 eV, and without phonons nothing is absorbed between the two.", "The transition across r²SCAN's least direct gap, at Γ, is allowed: its Kane energy 2|p|²/m is 1.75 eV, as a mean over polarisations (0.00 across c and 5.2 along c). Another strong transition lies only 0.05 eV higher, and isn't counted.", "The polarisations' onsets lie close together: their spread, from where one reaches 1 per μm to where all do, is 0.03 eV.", "Up to 11 eV, the mean ε₂, smoothed by 0.1 eV, has peaks of 4.5 at 4.8 eV and 7.1 at 8.1 eV.", "The remaining notes are on the crystal's structure and ground state.", "Another structure of this formula, one from Alexandria in space group R3, lies 18 meV per atom below the crystal."]}, "run_times": {"this_property": ["HSE06 single point with band energies (10 atoms, 4×4×4 k-mesh, bands at 2 k-points): 15 s on 16 vCPUs (AMD EPYC).", "r²SCAN single point with independent-particle optics, 2 runs (10 atoms, 5×5×5 k-mesh): 9 s (1 k-point for the optics, 32 empty bands) and 3.9 min (46 empty bands, k·p interpolation between the k-points) on 4 vCPUs (AMD EPYC).", "Together these used 20 vCPU-minutes."]}}